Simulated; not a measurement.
{"formula": "LaCuHf2N4", "space_group": "Cmcm", "property": "doping limits", "method": {"name": "r²SCAN supercells of the charged native defects, at one k-point, corrected for their size, and set against HSE06's band edges", "program": "VASP 6.6.1, with our DFT code for the band edges and the permittivity, and pydefect 0.10.1 for the correction", "known_error": "Where two crystals' limits differed by 0.75 eV or more, the one with the lower value had reached the higher measured carrier density in 26 of 26 p-type pairs, mostly against three oxides, and 36 of 47 n-type ones, and in wide gaps the limits can be too hopeful by 0.7 eV or more."}, "notes": ["The limits are from vacancies of La, Cu, Hf and N; interstitial La, Cu, Hf and N; the antisites N on La, N on Cu, N on Hf, La on N, La on Cu, Cu on N, Hf on N, Hf on La, Hf on Cu, La on Hf, Cu on La and Cu on Hf. Net charges are in brackets, with any spin. With its electrons paired, each is taken at its usual charges, or, if it has none, at growing charges of both signs, up to one that is too great for it, and beyond 4 only as far as its ions' full charges lead. Unpaired electrons are tried where one of those states has a level for them. A listed state needn't be the defect's stable one anywhere in the gap, and at a high charge may include carriers that the host traps beside it. The supercell has 80 atoms, and its images lie 9.9 Å apart. There, at one mean-value k-point, away from Γ, VASP relaxed 177 defect structures with PBEsol, and then, with r²SCAN, each defect's best at each charge that it held. A relaxation stops, often at its first step in the second functional, once it is predicted to gain under 4 meV more in the first or 8 meV in the second, and that gain is counted. One that runs out of steps may have up to 50 meV left. The size correction (after Kumagai and Oba) uses a static permittivity of 37 to 90 by axis, from our DFT code's perturbation theory with r²SCAN. That functional gives this crystal a direct gap of only 0.50 eV, so the permittivity is a rough one, from a coarse k-mesh that avoids the points of high symmetry.", "A limit is the Fermi level at which the first of these native defects costs nothing, and says nothing of whether a dopant dissolves or is shallow."], "caution": "The crystal's structure or ground state is in some doubt; see the notes after the results.", "values": {"host_band_gap_eV": 1.01, "p_type_limit_above_valence_band_eV": -0.25, "n_type_limit_below_conduction_band_eV": 0.27, "growth_for_these_limits": "the one that needs the least gas"}, "structure": {"cell": {"a": 3.302, "b": 10.955, "c": 11.208}, "sites": [["La", "4c", 0, 0.1028, 0.25], ["Cu", "4c", 0, 0.8375, 0.25], ["Hf", "8f", 0, 0.3657, 0.0556], ["N", "4a", 0, 0, 0], ["N", "4c", 0, 0.4417, 0.25], ["N", "8f", 0, 0.2634, 0.6051]], "relaxed_in": "r²SCAN", "starting_structure": "a calculated one from the Alexandria database"}, "ground_state": {"method": "r²SCAN", "program": "our DFT code", "energy_above_hull_meV_per_atom": 38, "magnetic_order": "none"}, "notes_on_the_results": {"notes": ["Aligned by the mean electrostatic potential, HSE06's valence-band top lies 0.56 eV below r²SCAN's, and its conduction-band bottom level with r²SCAN's, whose gap is 0.45 eV with the supercell's settings. These values leave out spin–orbit coupling, which hardly changes the ground state's gap. The chemical potentials are bounded by the crystal's competing phases, calculated in our DFT code with r²SCAN at 0 K, and by N₂ at 1000 K and 1 bar, with free energies from CODATA and the NIST-JANAF tables. Any lower form of its own formula is ignored. These energies put the crystal 38 meV per atom above its competing phases of other formulas, so it is taken as level with them, which narrows the chemical potentials' range or fixes them.", "p-type limit: −0.25 eV, counted from the valence-band top into the gap, and so inside the band. Only with the Fermi level there would Hf on Cu (3+) cost nothing. By HSE06's edges that is too near the edge to tell whether p-type doping is hindered. This is with chemical potentials, counted from the elements at 0 K, of −2.98 eV for La, 0.00 eV for Cu, −4.55 eV for Hf and −0.08 eV for N, in equilibrium with elemental Cu, solid LaN₂ from OQMD, solid LaHf₃N₅ from our own calculations and solid LaN from our own calculations. By these energies the crystal can't form from N₂ at 1000 K and 1 bar (−1.03 eV for N), so the growth that needs the least of that gas is taken, whether or not it is the best. For p-type doping it is usually the worst. The limit depends on how stable solid LaN₂, solid LaHf₃N₅ and solid LaN really are, for which only a predicted structure was used.", "In that growth, with the Fermi level at the valence-band top, the formation energies, in the order in which the donors would pin it, are 0.75 eV for Hf on Cu (3+), 1.09 eV for the N vacancy (3+), 0.78 eV for the N vacancy (2+, spin 1/2), 1.80 eV for N on Cu (4+), 0.54 eV for the N vacancy (+), 5.03 eV for Hf on N (7+), 2.36 eV for interstitial N (3+), 2.47 eV for N on Cu (3+, spin 1/2), 5.19 eV for Hf on N (6+, spin 1/2), 4.37 eV for interstitial Hf (4+), 7.42 eV for La on N (6+), 1.25 eV for Hf on La (+), 2.54 eV for N on Cu (2+), 2.55 eV for interstitial N (2+, spin 1/2), 7.13 eV for Hf on N (5+), 2.91 eV for Cu on N (2+), 7.70 eV for La on N (5+, spin 1/2), 7.78 eV for Hf on N (4+, spin 1/2), 8.20 eV for La on N (4+, spin 1), 6.34 eV for interstitial La (3+), 4.92 eV for La on Cu (2+), 2.54 eV for interstitial N (+), 2.71 eV for interstitial Cu (+), 2.85 eV for N on Cu (+, spin 1/2), 8.61 eV for Hf on N (3+), 9.02 eV for La on N (3+, spin 1/2) and 9.54 eV for La on N (2+). Where a defect costs more at a greater charge, by these energies it never takes that charge with the Fermi level in the gap. Hf on Cu (3+) has 4 N at 1.99 Å, where Cu had 4 N at 1.96 to 2.01 Å.", "n-type limit: 0.27 eV, counted from the conduction-band bottom into the gap. With the Fermi level there, the Cu vacancy (−) costs nothing. By HSE06's edges that is too near the edge to tell whether n-type doping is hindered. This is in the same growth. The limit depends on how stable solid LaN₂ and solid LaN really are, for which only a predicted structure was used.", "In that growth, with the Fermi level at the conduction-band bottom, the formation energies, in the order in which the acceptors would pin it, are −0.27 eV for the Cu vacancy (−), 2.03 eV for the Hf vacancy (4−), 1.73 eV for Cu on Hf (3−), 1.97 eV for the La vacancy (3−), 2.12 eV for the Hf vacancy (3−, spin 1/2), 0.71 eV for La on Hf (−), 4.59 eV for N on Hf (5−), 1.88 eV for Cu on Hf (2−, spin 1/2), 2.09 eV for N on Cu (2−), 4.30 eV for N on Hf (4−, spin 1/2), 2.30 eV for the La vacancy (2−, spin 1/2), 3.74 eV for interstitial N (3−), 2.54 eV for Cu on La (2−), 5.16 eV for N on La (4−), 4.10 eV for N on Hf (3−, spin 1), 4.75 eV for N on La (3−, spin 1/2), 4.18 eV for N on Hf (2−, spin 1/2), 2.20 eV for interstitial N (−), 4.50 eV for N on La (2−), 2.37 eV for N on Cu (−, spin 1/2), 3.54 eV for Cu on La (−, spin 1/2), 3.82 eV for the N vacancy (−), 4.54 eV for N on Hf (−) and 4.62 eV for N on La (−, spin 1/2). Where a defect costs more at a greater charge, by these energies it never takes that charge with the Fermi level in the gap. Around the Cu vacancy (−), its 4 nearest N (at first 1.96 to 2.01 Å away) move by under 0.05 Å on average.", "N on La (2+), N on La (+), N on Hf (+), Cu on N (4+) and Cu on N (3+) are left out, since each doesn't hold that charge here, and takes electrons from the valence band or from distant atoms. Hf on N (+), the N vacancy (3−), the N vacancy (2−), interstitial N (2−), N on La (6−), N on La (5−), N on Cu (4−), N on Cu (3−), N on Hf (7−), N on Hf (6−), La on N (2−), La on N (−), Cu on N (2−), Cu on N (−) and Hf on N (−) are left out, since each doesn't hold that charge here, and gives electrons to the conduction band or to distant atoms. Whether a defect holds a charge was tested only in PBEsol or r²SCAN, so a state that is left out might be held with the Fermi level between r²SCAN's band edge and HSE06's. The p-type limit lies beyond r²SCAN's own band edge, so such a state could pin the Fermi level sooner. A hole or an electron in a wide orbital that is made of a band's own states is taken to move with that band's edge from r²SCAN to HSE06. The formation energies above include that change, which is 1.11 eV for the N vacancy (3+), 0.56 eV for the N vacancy (2+, spin 1/2) and 0.56 eV for Cu on La (−, spin 1/2).", "The remaining notes are on the crystal's structure and ground state.", "In r²SCAN, a gap as narrow as this crystal's is often half the real one, or less."]}, "run_times": {"this_property": ["Our DFT code, r²SCAN single point (16 atoms, 48 k-points): 12 s on 4 vCPUs (AMD EPYC).", "Our DFT code, HSE06 single point with band energies (16 atoms, 96 k-points, bands at 2 k-points): 3.9 min on 16 vCPUs (AMD EPYC).", "Our DFT code, r²SCAN single point with band energies (16 atoms, 96 k-points, bands at 4 k-points): 17 s on 4 vCPUs (AMD EPYC).", "Our DFT code, r²SCAN DFPT permittivity and Born charges with their ground state (16 atoms, 40 k-points): 3.6 min on 16 vCPUs (AMD EPYC).", "Our DFT code, r²SCAN DFPT Γ-point phonons with their ground state (16 atoms, 40 k-points): 23 min on 16 vCPUs (AMD EPYC).", "pydefect, finite-size charge corrections, 233 runs: 1 to 4 s each on 4 vCPUs, summing to 9.9 min.", "Its runs, timed or not, include those on the perfect crystal, and any on an element, but not those behind its hull of competing phases."]}}